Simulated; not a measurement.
{"formula": "Ni2V2O7", "space_group": "P2_1/c", "property": "surface energy and band edges", "of": {"face": "(0 1 0)", "termination": "O (out of Ni2O5), with V at 1.11 Å, O at 1.93 Å, Ni2O4 (out of Ni2O5) at 2.08 Å and O at 2.41 Å beneath it as cut"}, "method": {"name": "r²SCAN+U (U = 2.4 eV on Ni and 1 eV on V) on a slab, with HSE06 for the band edges that are marked so", "program": "dft", "known_error": "Magnets with a gap are untested, and on ten faces of other crystals ionisation energies were on average 0.8 eV too low in r²SCAN and 0.4 eV off in HSE06, and up to 1.7 and 1.1 too low. No slab in those tests had a U."}, "notes": ["The slab was started in the crystal's magnetic order, and no other was tried at the face.", "The band edges are the crystal's own, and leave out the face's states in the gap.", "The moments are sizes, for each element's outermost atoms, however deep those lie. Each is within a sphere whose radius is about 0.4 of its atom's shortest bond, so a change in that bond at the face changes the value by that alone.", "The cut isn't flat, but goes round some atoms.", "The cut breaks 10.0 Ni–O (2.00 to 2.06 Å) and 3.3 V–O (1.85 Å) bonds per nm², for the two new faces together.", "With a U, the d or f electrons at a face may have several states, and no other was sought.", "The slab is bare and stoichiometric. A learned potential (PET-OMat) chose its cut and starting positions, from which r²SCAN+U relaxed it, with its middle held. A reconstruction may have been missed.", "The remaining notes are on the crystal's structure and ground state.", "In our tests on oxides of divalent Mn or Ni, the gap in r²SCAN with a U was mostly too narrow, by up to 1.8 eV.", "r²SCAN+U can choose the wrong magnetic order, or give one to a crystal that really has none."], "caution": "The crystal's structure or ground state is in some doubt; see the notes after the results.", "values": {"surface_energy_J_per_m2": 0.72, "ionisation_energy_eV": 8.21, "electron_affinity_eV": 5.39, "ionisation_energy_hse06_eV": 8.85, "electron_affinity_hse06_eV": 5.01, "gap_at_face_eV": 2.66, "filled_surface_states_above_valence_top_eV": 0.16, "tensile_surface_stress_averaged_over_directions_N_per_m": 0.6, "outer_atoms_move_out_from_slab_middle_A": {"O": 0.33}, "moment_within_spheres_of_topmost_atoms_μB": {"Ni": 1.66}, "their_moment_within_spheres_in_the_crystal_μB": {"Ni": 1.69}}, "structure": {"cell": {"a": 6.533, "b": 8.295, "c": 9.361, "beta": 99.97}, "sites": [["Ni", "4e", 0.1463, 0.1215, 0.4633], ["Ni", "4e", 0.3035, 0.1127, 0.1792], ["V", "4e", 0.1942, 0.0191, 0.8128], ["V", "4e", 0.362, 0.7404, 0.0315], ["O", "4e", 0.0282, 0.0836, 0.2477], ["O", "4e", 0.1467, 0.6206, 0.9933], ["O", "4e", 0.1691, 0.1307, 0.9599], ["O", "4e", 0.2557, 0.1416, 0.6813], ["O", "4e", 0.3207, 0.6256, 0.6519], ["O", "4e", 0.3961, 0.6305, 0.3763], ["O", "4e", 0.4272, 0.1262, 0.3949]], "relaxed_in": "r²SCAN+U (U = 2.4 eV on Ni and 1 eV on V)", "starting_structure": "a measured one from the Crystallography Open Database", "slab": {"atoms": 132, "thickness_A": 24.9, "surface_cell": {"a": 6.53, "b": 9.36, "gamma": 80.0}}}, "ground_state": {"method": "r²SCAN+U", "program": "dft", "energy_above_hull_meV_per_atom": 0, "magnetic_order": "antiferromagnetic", "kind_of_order_is_decided_in_this_method": false}, "notes_on_the_results": {"notes": ["The remaining notes are on the crystal's structure and ground state.", "The magnetic order is undecided, since the lowest states are too close to rank with confidence."]}, "run_times": {"this_property": ["The learned potential PET-OMat, first guess at the structure, which DFT may not use (44 atoms): 16 s on 4 vCPUs (AMD EPYC).", "The learned potential PET-OMat, screening and relaxations of candidate slabs, 4 runs: from 2.2 min (at most 96 atoms, 1 face) to 15 min (at most 200 atoms, 9 faces) on 16 vCPUs (AMD EPYC), summing to 31 min.", "r²SCAN+U relaxation in a fixed cell, 6 runs (spin-polarised, cell with vacuum): from 1.9 min (88 atoms, 6 k-points, 5 steps) to 4.2 min (132 atoms, 6 k-points, 4 steps) on 16 vCPUs (AMD EPYC), summing to 18 min.", "r²SCAN+U single point, 12 runs (spin-polarised): from 38 s (44 atoms, 36 k-points) to 6.5 min (132 atoms, 12 k-points, cell with vacuum) on 16 vCPUs (AMD EPYC), summing to 26 min.", "r²SCAN+U single point with band energies, 4 runs (spin-polarised): from 18 s (44 atoms, 16 k-points, bands at 1 k-point) to 11 min (132 atoms, 12 k-points, bands at 17 k-points, cell with vacuum) on 16 vCPUs (AMD EPYC), summing to 29 min.", "HSE06 single point with band energies (44 atoms, 16 k-points, bands at 1 k-point, spin-polarised): 1.9 min on 32 vCPUs (AMD EPYC).", "HSE06 single point, 3 runs (88 atoms, 4 k-points, spin-polarised, cell with vacuum): 88 min to 1.9 h each on 32 vCPUs (AMD EPYC), summing to 5.0 h.", "Together these used 189 vCPU-hours.", "These runs were for 3 cuts of its faces together."]}}